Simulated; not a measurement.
{"formula": "CoZn4", "space_group": "I4/m", "property": "plasma frequency and Fermi velocity", "method": {"name": "r²SCAN", "program": "The DFT code and BoltzTraP2 26.3.1", "known_error": "In our tests on 28 metals, its plasma frequencies missed the measured ones by 13% in the median and were mostly too high, most of all in the magnets Fe and FeSn, at 1.7 and 2.6 times the measured."}, "notes": ["BoltzTraP2 interpolated the bands from 414 irreducible k-points. The sums over the Fermi surface are at 300 K, without spin–orbit coupling. The plasma frequency is Drude's, unscreened. All electrons are taken to have one mean free path λ, which isn't calculated. Correlations that make electrons heavier are left out.", "These are the figures of the magnetic order that is given, and can change much with that order.", "The remaining notes are on the crystal's structure and ground state.", "r²SCAN puts the magnetic metals Cr, Fe and Co too low in energy beside many of their compounds, so one that has been made can seem unstable, most of all where that element is among its competing phases.", "r²SCAN can give a metal moments that are too large, or that the real one lacks, and can choose the wrong order."], "values": {"plasma_frequency_eV": 5.14, "rms_fermi_velocity_1e5_m_per_s": 10.2, "resistivity_times_mean_free_path_1e-16_ohm_m2": 21.3, "lowest_plasma_frequency_eV": 5.06, "highest_plasma_frequency_eV": 5.28, "resistivity_times_mean_free_path_along_best_axis_1e-16_ohm_m2": 20.3, "resistivity_times_mean_free_path_along_worst_axis_1e-16_ohm_m2": 21.9, "spin_polarisation_of_current_percent": 99}, "structure": {"cell": {"a": 6.089, "c": 3.496}, "sites": [["Co", "2a", 0, 0, 0], ["Zn", "8h", 0.2082, 0.4002, 0]], "relaxed_in": "r²SCAN", "starting_structure": "a calculated one from the Alexandria database"}, "ground_state": {"method": "r²SCAN", "program": "dft", "energy_above_hull_meV_per_atom": 40, "magnetic_order": "ferromagnetic"}, "notes_on_the_results": {"notes": ["The plasma frequency is 5.06 eV in the ab plane and 5.28 along c, with a root mean square of 5.14.", "The resistivity times λ is 21.9 × 10⁻¹⁶ Ω m² in the ab plane and 20.3 along c, with a harmonic mean of 21.3.", "The mean plasma frequency is 5.13 eV for the majority spin and 0.29 eV for the minority spin, which add in squares. In these sums the two spins have 0.11 and 0.01 states per eV and atom, with root-mean-square velocities of 10.8 and 1.74 × 10⁵ m/s. With one relaxation time, the current's spin polarisation is 99%, in favour of the majority spin."]}, "run_times": {"this_property": ["r²SCAN single point with band energies, 3 runs (5 atoms, 1,296 k-points, spin-polarised): from 11 s (bands at 168 k-points) to 13 s (bands at 320 k-points) on 16 vCPUs (AMD EPYC), summing to 36 s.", "BoltzTraP2, band interpolation and Boltzmann transport, 2 runs (5 atoms, 7 bands): 18 s (168 irreducible k-points) and 19 s (414 irreducible k-points) on 4 vCPUs (AMD EPYC).", "Together these used 12 vCPU-minutes."]}}